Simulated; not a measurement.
{"formula": "Na2Cd2Se2S", "space_group": "C2/m", "property": "orbital make-up of the electronic states", "method": {"name": "r²SCAN+rVV10, with Löwdin's projections of the states", "program": "our DFT code", "known_error": "In our tests on 61 crystals, our DFT code and VASP agreed within 0.05 eV on a centre and 1 point on a share nine times in ten, but another choice of orbitals often changes a share by 10 to 60% of itself, and typically moves a centre by 0.1 eV, or by 0.3 for an early metal's d and 0.7 for a metal's p."}, "notes": ["Our DFT code projects the states on free atoms' orbitals, made orthogonal by Löwdin's method, and our own script averages over energy, so counts and shares are approximate.", "A shell's centre is the mean energy of the middle 80% of its filled states, over all its element's atoms, and its marks are the means around their 10% and 90% points. Its count includes its share of the bonds, so a formally empty shell has one too.", "In our tests against measurement (in arXiv:1505.05245 and arXiv:2007.11150), r²SCAN put the d states of Zn and Cd 1.6 to 3.2 eV too high.", "Energies are from the valence-band top, and states are counted down to −17 eV. A shell may have gaps between its marks, so its centre is a mean and needn't be a level. Weight in a distant band can pull a mark far out, and the centre too.", "The shares of the highest filled and the lowest empty state are means over any states that are degenerate with them. Those within 0.3 eV can differ, since a flatter band nearby can outweigh that state.", "These states are calculated without spin–orbit coupling, which would split Se 4p.", "The remaining notes are on the crystal's structure and ground state.", "The gap in r²SCAN+rVV10 is typically 20 to 30% too narrow, by our tests."], "caution": "Some of these results are doubtful; see the notes after them.", "values": {"filled_shells": {"Cd 4d": {"electrons_per_atom": 10.0, "centre_eV": -7.86, "lower_mark_eV": -8.1, "upper_mark_eV": -7.6}, "Se 4p": {"electrons_per_atom": 5.2, "centre_eV": -1.64, "lower_mark_eV": -3.9, "upper_mark_eV": -0.5}, "S 3p": {"electrons_per_atom": 5.3, "centre_eV": -1.5, "lower_mark_eV": -3.7, "upper_mark_eV": -0.5}}, "shares_within_0.3_eV_of_the_valence_band_top_percent": {"Se 4p": 64, "S 3p": 31, "Cd 4d": 4, "the rest": 2}, "shares_within_0.3_eV_of_the_conduction_band_bottom_percent": {"Se 4p": 15, "S 3p": 2, "the rest": 83}, "shares_of_the_highest_filled_state_percent": {"Se 4p": 64, "S 3p": 32, "Cd 4d": 4, "the rest": 1}, "shares_of_the_lowest_empty_state_percent": {"Se 4p": 11, "the rest": 89}}, "structure": {"cell": {"a": 13.707, "b": 4.171, "c": 7.098, "beta": 115.62}, "sites": [["Na", "4i", 0.4071, 0, 0.1375], ["Cd", "4i", 0.1813, 0, 0.3039], ["Se", "4i", 0.1947, 0, 0.6941], ["S", "2a", 0, 0, 0]], "relaxed_in": "r²SCAN+rVV10", "starting_structure": "a calculated one from the Alexandria database"}, "ground_state": {"method": "r²SCAN+rVV10", "program": "our DFT code", "energy_above_hull_meV_per_atom": 51, "magnetic_order": "none"}, "notes_on_the_results": {"notes": ["The rest of the states lies in shells that aren't named, such as most elements' outer s, or in no orbital, as between the atoms. At the conduction-band bottom it is so large that the named shells are a poor description. Most metals' empty p shells aren't projected on, so their neighbours' counts and shares take in part of that weight."]}, "run_times": {"this_property": ["Our DFT code, r²SCAN+rVV10 single point with density of states (7 atoms, 196 k-points, 1,764-point k-mesh for the density of states): 29 s on 16 vCPUs (Intel Xeon)."]}}